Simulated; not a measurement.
{"formula": "NaGeVS3", "space_group": "P2_1/m", "property": "effective masses", "method": {"name": "r²SCAN+rVV10 without spin–orbit coupling or phonons, as the bare bands' conductivity masses, averaged over each edge's carriers at 300 K", "program": "The DFT code and BoltzTraP2 26.3.1"}, "notes": ["The layers lie in the ab plane.", "A carrier's mass is the harmonic mean over directions.", "The distance to the next band is the least at one k-point, among the states within 0.1 eV of the edge.", "A density-of-states mass is that of one band with both spins which would hold as many carriers.", "The moments are held in their order, which a real crystal may have lost at 300 K. Another order, even of nearly the same energy, can halve or double a heavy mass.", "Coordinates of k are in the reciprocal axes of the conventional cell.", "The remaining notes are on the crystal's structure and ground state.", "Without a U, the gap in r²SCAN+rVV10 of a compound with moments on an open d shell can be several times too narrow.", "r²SCAN+rVV10 can choose the wrong magnetic order, or give one to a crystal that really has none."], "caution": "Some of these results are doubtful; see the notes after them.", "structure": {"cell": {"a": 6.703, "b": 3.606, "c": 10.211, "beta": 103.73}, "sites": [["Na", "2e", 0.061, 0.25, 0.1805], ["Ge", "2e", 0.3717, 0.25, 0.5619], ["V", "2e", 0.5432, 0.25, 0.1297], ["S", "2e", 0.2613, 0.25, 0.9432], ["S", "2e", 0.6204, 0.25, 0.7657], ["S", "2e", 0.8006, 0.25, 0.3554]], "relaxed_in": "r²SCAN+rVV10", "starting_structure": "a calculated one from the Open Quantum Materials Database"}, "values": {"electron_mass_mₑ": 4.1, "electron_masses_by_direction_mₑ": {"at 6° from the normal to the ab plane": 2.6, "along b": 3.5, "at 6° from a": 15}, "electron_mass_within_layers_mₑ": 5.7, "electron_density_of_states_mass_mₑ": 5.7, "effective_density_of_conduction_states_at_300_K_per_cm3": 3.4e+20, "conduction_bottom_at": "zone-boundary point k = (0, 0, 0.5)", "distance_to_the_next_conduction_band_of_its_spin_eV": 0.0, "distance_to_the_conduction_bottom_of_the_other_spin_eV": 0.54, "hole_mass_mₑ": 0.87, "hole_masses_by_direction_mₑ": {"along b": 0.58, "along c": 0.68, "normal to the bc plane": 3.9}, "hole_mass_within_layers_mₑ": 0.98, "hole_density_of_states_mass_mₑ": 1.0, "effective_density_of_valence_states_at_300_K_per_cm3": 2.6e+19, "valence_top_at": "near k = (0, 0.1, 0)", "distance_to_the_next_valence_band_of_its_spin_eV": 0.39, "distance_to_the_valence_top_of_the_other_spin_eV": 0.12}, "ground_state": {"method": "r²SCAN+rVV10", "program": "dft", "energy_above_hull_meV_per_atom": 36, "magnetic_order": "ferromagnetic", "kind_of_order_is_decided_in_this_method": false}, "notes_on_the_results": {"notes": ["The gap of these bands, 0.33 eV, is well under HSE06's, 1.04, but HSE06 can overstate the gaps of such compounds, so either may be the nearer.", "The real crystal may be a metal, without these band edges.", "The remaining notes are on the crystal's structure and ground state.", "The magnetic order is undecided, since the lowest states are too close to rank with confidence.", "The gap depends on the order: in r²SCAN+rVV10 and on the same k-points, another state, with opposed spins and no net moment, has a gap that is 0.07 eV wider."], "on_the_method": {"known_error": "We have no test on magnets or on bands as narrow as its electrons', whose masses depend strongly on the functional, and whose real carriers often hop as small polarons."}}, "run_times": {"this_property": ["r²SCAN+rVV10 single point with band energies, 6 runs (12 atoms, 160 k-points, spin-polarised): from 17 s (bands at 115 k-points) to 40 s (bands at 289 k-points) on 16 vCPUs (Intel Xeon), summing to 3.1 min.", "BoltzTraP2, band interpolation and Boltzmann transport (12 atoms, 5 bands, 698 irreducible k-points): 48 s on 4 vCPUs (AMD EPYC).", "Together these used 53 vCPU-minutes."]}}